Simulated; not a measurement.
{"formula": "K2MnCl2F2", "space_group": "I4/mmm", "property": "Bader charges", "method": {"name": "r²SCAN+U (U = 1.7 eV on Mn), with Bader's analysis of the density", "program": "our DFT code", "known_error": "In our tests on over 100 crystals, our DFT code's and VASP's mean charges of an element differed by 0.01 e in the median, and by about 0.3 e at most, in perchlorates, where our DFT code's match a calculation with all the electrons."}, "notes": ["A Bader charge is not an oxidation state: in a salt it's usually smaller, and in an alloy it also counts how the atoms share the space.", "Our own script averages the atoms' charges, and gives any maximum of the density on a bond between two like atoms of a non-metal or metalloid to those atoms.", "The remaining notes are on the crystal's structure and ground state.", "In our tests on five chlorides and bromides, the gap in r²SCAN with a U was up to 1.5 eV too narrow. We have tested no fluoride, whose gap may be several eV too narrow.", "r²SCAN+U can choose the wrong magnetic order, or give one to a crystal that really has none."], "structure": {"cell": {"a": 4.322, "c": 15.424}, "sites": [["K", "4e", 0, 0, 0.3717], ["Mn", "2a", 0, 0, 0], ["Cl", "4e", 0, 0, 0.163], ["F", "4c", 0, 0.5, 0]], "relaxed_in": "r²SCAN+U (U = 1.7 eV on Mn)", "starting_structure": "a calculated one from the Alexandria database"}, "values": {"mean_charges_e": {"K": 0.87, "Mn": 1.57, "Cl": -0.8, "F": -0.85}, "mean_basin_volumes_Å3": {"K": 19.1, "Mn": 10.4, "Cl": 32.8, "F": 15.0}}, "ground_state": {"method": "r²SCAN+U", "program": "our DFT code", "energy_above_hull_meV_per_atom": 0, "magnetic_order": "antiferromagnetic"}, "run_times": {"this_property": ["Our DFT code, r²SCAN+U single point with Bader charges (14 atoms, 144 k-points, spin-polarised): 15 s on 16 vCPUs (AMD EPYC)."]}}